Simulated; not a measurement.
{"material": "amorphous Ge₄₃Se₅₇", "nominal_atomic_percent": {"Ge": 43.0, "Se": 57.0}, "how_its_cells_were_made": "A learned potential (a NEP) cooled 6 melts of about 100 atoms (starting temperature 1200 K) at 0.7 K/ps, under 0.3 GPa, and another, PET-MAD, annealed them. VASP, in r²SCAN+rVV10 without spin, then relaxed each glass's atoms and volume at 0 K. The melts were cooled under a load, which was chosen to bring six trial glasses near their measured densities. So fast a quench leaves more disorder than a real glass has, and the composition may really crystallise or unmix.", "cell": "Number 2 of 6. One cell's values scatter about the glass's.", "atoms_in_the_cell": {"Ge": 43, "Se": 57}, "structure": {"method": "A learned potential's quench, last relaxed in r²SCAN+rVV10 by our DFT code.", "cubic_cell_side_angstrom": 13.95, "positions_angstrom": {"Ge": [[1.01, 12.74, 2.55], [2.08, 3.96, 6.54], [6.73, 4.96, 12.52], [7.25, 10.74, 10.46], [6.45, 12.45, 4.43], [9.1, 4.36, 9.99], [10.44, 5.39, 6.96], [7.36, 7.64, 11.95], [12.16, 9.57, 6.6], [10.63, 13.78, 0.23], [1.96, 9.45, 7.72], [10.25, 3.81, 2.14], [3.25, 6.23, 11.9], [12.75, 0.84, 8.17], [8.43, 1.0, 2.76], [12.12, 3.78, 5.93], [13.58, 13.48, 11.62], [0.43, 8.19, 12.81], [6.31, 13.51, 0.45], [9.78, 7.54, 0.53], [0.73, 11.5, 13.0], [10.9, 2.59, 10.8], [0.11, 3.39, 2.72], [0.79, 7.39, 5.76], [3.48, 0.89, 7.41], [3.91, 4.03, 0.43], [2.04, 2.89, 4.25], [6.6, 1.51, 8.16], [1.25, 11.17, 5.82], [2.77, 1.1, 0.46], [1.76, 13.65, 6.07], [3.62, 9.77, 11.22], [11.59, 9.64, 13.93], [13.61, 2.76, 13.63], [6.97, 6.29, 1.9], [9.18, 11.35, 2.2], [5.9, 12.09, 7.53], [13.15, 9.79, 3.03], [3.72, 5.91, 4.17], [5.71, 3.46, 9.74], [8.94, 8.0, 8.42], [7.14, 4.81, 6.76], [10.58, 12.0, 9.3]], "Se": [[6.18, 9.93, 8.45], [4.93, 1.18, 13.23], [13.22, 7.78, 0.88], [9.04, 9.35, 11.14], [2.03, 10.65, 3.6], [4.17, 7.67, 10.26], [12.8, 2.91, 9.31], [12.82, 11.51, 5.33], [12.26, 4.77, 3.57], [4.05, 3.75, 3.2], [2.49, 9.36, 13.36], [13.78, 1.14, 5.99], [2.33, 2.67, 8.51], [13.57, 9.19, 8.42], [10.95, 6.56, 8.95], [6.62, 5.65, 9.14], [11.78, 3.87, 12.71], [11.15, 0.18, 11.61], [8.44, 1.3, 0.4], [3.87, 6.54, 0.21], [7.42, 2.83, 11.38], [4.53, 11.68, 5.61], [9.25, 11.71, 13.81], [13.04, 9.78, 11.7], [8.95, 2.86, 4.07], [3.77, 5.68, 6.54], [7.79, 12.94, 6.35], [2.73, 12.64, 0.76], [0.08, 5.22, 6.94], [1.12, 1.54, 12.2], [0.15, 13.19, 9.24], [8.2, 12.79, 9.86], [10.59, 0.02, 7.77], [5.62, 7.25, 3.63], [1.57, 6.58, 3.5], [8.67, 6.75, 6.06], [4.85, 13.69, 9.1], [12.35, 7.76, 5.04], [6.99, 10.7, 2.95], [10.5, 9.53, 2.83], [9.09, 3.33, 7.64], [6.09, 0.5, 3.07], [5.21, 1.89, 6.16], [9.95, 10.11, 7.27], [3.86, 3.97, 11.44], [13.08, 1.47, 1.67], [12.99, 11.63, 0.97], [0.87, 6.22, 11.58], [0.88, 4.52, 0.77], [9.95, 13.25, 3.45], [2.44, 11.13, 9.75], [5.59, 10.81, 12.18], [9.26, 6.13, 2.65], [6.57, 4.13, 0.98], [2.69, 0.59, 3.99], [9.15, 5.93, 12.55], [7.32, 8.3, 0.58]]}}, "density": {"method": "The volume that VASP's r²SCAN+rVV10 gave after the learned potential's quench.", "known_error": "It was about 4% under the measured density in 32 chalcogenide glasses and films.", "g_per_cm3": 4.66}, "thermal_conductivity": {"method": "Calculated by the harmonic theory of Allen and Feldman, in r²SCAN+rVV10 without spin, by our plane-wave PAW DFT code. That relaxed the cell's atoms again at its volume, to 0.003 eV/Å, and found its force constants by perturbation theory, at 300 eV and Γ. They were interpolated to 4×4×4 wavevectors, with the long-ranged forces of the Born charges. A mode's diffusivity sums its couplings to the others by the heat flux, and we gave that sum's delta function a Gaussian's standard deviation of 0.41 meV, which is four spacings of the lower half of the modes. The modes have Bose–Einstein statistics, and the structure is frozen at every temperature. Anharmonicity, the long free paths of sound waves, any electrons' heat and a film's interfaces are left out.", "known_error": "It usually reads low, and it failed its check on changes. For about 35 chalcogenide glasses and films at room temperature, it gave a median of about 0.75 of the measured value, and 0.6 to 1.15 for eight in ten. Most bulk selenides read about 0.7, as did Ge₂Sb₂Te₅, the best-measured film, while one laboratory's films and two Te-rich glasses mostly read high. It followed the changes among bulk Ge–Ga–Se glasses, but among like tellurides it did worse than assuming none. Other temperatures are unchecked, and many such glasses soften or crystallise below 600 K.", "at_300_k_w_per_m_k": 0.207, "along_x_y_and_z_at_300_k_w_per_m_k": [0.227, 0.199, 0.195], "by_temperature_w_per_m_k": {"100 K": 0.183, "150 K": 0.197, "200 K": 0.202, "250 K": 0.205, "300 K": 0.207, "400 K": 0.209, "500 K": 0.21, "600 K": 0.21}}, "dielectric_response": {"method": "Perturbation theory in r²SCAN+rVV10 by our DFT code, on one shifted k-point, with the ions' part from the harmonic modes at Γ. One soft mode can dominate that part in a cell.", "known_error": "These weren't checked against measurements, and defect levels in a quenched cell's gap can inflate them. In 99 chalcogenide cells the electronic constant was a median 6% above that of a method in VASP, and the static one 9%.", "electronic_dielectric_constant": 9.77, "static_dielectric_constant": 26.4, "mean_born_charges_e": {"Ge": 2.43, "Se": -1.83}}, "run_times": ["r²SCAN+rVV10 relaxation, perturbation theory with a field and Allen–Feldman sums in our DFT code (100 atoms): 925 s on 16 vCPUs (AMD EPYC)."]}